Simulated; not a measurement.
{"formula": "KCoF3", "space_group": "Pm-3m", "property": "the electronic and static permittivities, Born charges and optical vibrations at Γ", "method": {"name": "the dielectric response, starting from the crystal as relaxed in r²SCAN+rVV10", "program": "our DFT code", "run_in": "PBEsol+U", "as_run": ["Perturbation theory here doesn't take r²SCAN+rVV10 with spin, so the crystal was relaxed again in PBEsol+U, with a U of 3.32 eV on Co. Its cell is then 1.9% larger, and its gap on the k-mesh is 3.26 eV."], "in_general": "Perturbation theory gives the electronic permittivity and Born charges, without dispersion corrections. Where it can't take the ground state's functional, the crystal is relaxed in another. Harmonic vibrations give the ions' part. Against measurements, r²SCAN's electronic permittivity was typically 5% off (HSE06's 2%), at worst 31% high or 66% low, and the top frequency 3%. Across 120 crystals, r²SCAN's static permittivity was typically 4% off below 20, and 21% above. Our DFT code gives the electrons' response and force constants. A repeat uses VASP. Our own scripts take slopes where VASP gives only forces or Berry phases, impose symmetry and sum rules, find the modes, and apply Gonze and Lee's formulas.", "caveats": ["In our tests on other crystals, without a U, PBEsol's electronic permittivity was typically 10% above measurement, and more at narrow gaps."]}, "notes": ["Our DFT code calculated the response to a field and the vibrations at Γ by perturbation theory in PBEsol+U, for the relaxed crystal, in its magnetic order and averaged over that order's domains."], "structure": {"cell": {"a": 4.032}, "sites": [["K", "1a", 0, 0, 0], ["Co", "1b", 0.5, 0.5, 0.5], ["F", "3c", 0, 0.5, 0.5]], "relaxed_in": "r²SCAN+rVV10", "starting_structure": "a measured one from the Crystallography Open Database"}, "values": {"electronic_permittivity": 2.56, "static_permittivity": 8.3, "refractive_index": 1.598, "birefringence": 0, "lowest_optical_vibration_at_Γ_in_cm⁻¹": 117, "highest_vibration_at_Γ_without_the_longitudinal_shift_in_cm⁻¹": 427, "highest_vibration_at_Γ_with_the_longitudinal_shift_in_cm⁻¹": 510}, "notes_on_the_results": {"notes": ["Perturbation theory here doesn't take r²SCAN+rVV10 with spin, so the crystal was relaxed again in PBEsol+U, with a U of 3.32 eV on Co. Its cell is then 1.9% larger, and its gap on the k-mesh is 3.26 eV. In our tests on other crystals, without a U, PBEsol's electronic permittivity was typically 10% above measurement, and more at narrow gaps.", "Electronic permittivity ε∞, with the ions held: 2.56. Well below the gap and above the vibrations, the mean gives a refractive index of 1.598.", "Born charges in e, as means over directions: K +1.21, Co +2.27, F −1.16 (principal values −1.85, −0.81 and −0.81).", "Static permittivity, with the ions free and the cell held: 8.32. Of the 5.76 that the ions add to the mean, 3.15 comes from the vibration at 117 cm⁻¹ (kinetic energy 75% K, 15% F and 11% Co), 1.75 from that at 209 cm⁻¹ (64% F and 36% Co) and 0.86 from that at 427 cm⁻¹ (85% F and 15% Co). The polar vibrations' mean frequency, weighted by what each adds and taken over inverse squares, is 145 cm⁻¹.", "Optical vibrations at Γ, without the longitudinal shift, in cm⁻¹: 117* (×3), 158 (×3), 209* (×3), 427* (×3). Those marked * are infrared-active. The lowest one's kinetic energy is 75% K, 15% F and 11% Co, and the highest one's 85% F and 15% Co. With the field that a long polar wave brings, the highest frequency in any direction is 510 cm⁻¹, and that vibration's kinetic energy is 76% F and 22% Co."]}, "run_times": {"this_calculation": ["Our DFT code, PBEsol+U single point, 4 runs (10 atoms, spin-polarised): from 2 s (50 k-points, light settings) to 4 s (4×4×4 k-mesh) on 4 vCPUs (AMD EPYC), summing to 13 s.", "Our DFT code, PBEsol+U search for the lowest filling of the orbitals, 2 runs (10 atoms, spin-polarised, light settings): 1 s (16 k-points) and 8 s (25 k-points) on 4 vCPUs (AMD EPYC).", "Our DFT code, PBEsol+U relaxation (10 atoms, 4×4×4 k-mesh, spin-polarised, 7 steps): 19 s on 4 vCPUs (AMD EPYC).", "Our DFT code, PBEsol+U relaxation (10 atoms, 7×7×7 k-mesh, spin-polarised, 2 steps): 7 s on 16 vCPUs (AMD EPYC).", "Our DFT code, PBEsol+U single point with band energies, 2 runs (10 atoms, 7×7×7 k-mesh, spin-polarised): 11 s (bands at 19 k-points) and 15 s (bands at 61 k-points) on 4 vCPUs (AMD EPYC).", "Our DFT code, PBEsol+U DFPT Γ-point phonons, permittivity and Born charges with their ground state (10 atoms, 4×4×4 k-mesh, spin-polarised): 43 s on 16 vCPUs (AMD EPYC).", "Together these used 18 vCPU-minutes."]}}